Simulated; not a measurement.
{"material": "amorphous Al₄₀Mg₃₁Si₂₉ oxide", "family": "silicate glasses and oxynitrides", "design": {"base": "Si", "second": "Mg", "second_percent": 31, "third": "Al", "third_percent": 40, "fourth": null, "fourth_percent": 0, "nitrogen": 0}, "nominal_atomic_percent": {"Al": 16.06, "Mg": 12.45, "O": 59.84, "Si": 11.65}, "method": "One cell of this glass, which learned potentials quenched from the melt and DFT then relaxed. One cell's values scatter about the glass's. Springs kept the hot anions from pairing. So fast a quench leaves more disorder than a real glass has, and the composition may really crystallise or unmix. VASP then calculated the cells in r²SCAN+rVV10 at one k-point, without spin. A cell counts as relaxed if no force is over 0.15 eV/Å. A learned potential proposes how the ions follow a strain or a field, and directions in which it slides are pinned. That can leave one cell's modulus a fifth too high. The moduli are Voigt's averages, an upper bound. Neighbours are counted within 1.32 times the cation's usual distance to its three nearest anions, and their means are over the cations. The mean bond length averages each kind of bond's median. The formation energy is from the elements' crystals and molecules, whose runs had their own cutoff and k-meshes, with no correction. The electrons' responses are plain r²SCAN's. The spectrum is of independent electrons on a finer mesh, with the empty bands raised by HSE06's shift. Tauc's line is fitted where α is 30,000 to 200,000 per cm, and no gap is given where it ends well below the cells' lowest transitions. The index is at 633 nm, from ε∞ in a finite field, with that spectrum's dispersion.", "check_against_measurements": {"summary": "Against measurements on dense films and bulk glasses of oxides and oxynitrides, this method's mean error, and its root-mean-square error in a change, were: density 1% low and 5% (45 cases); Young's modulus 18% low and 21% (29 cases); index 1% high and 3% (34 cases); dielectric constant κ 3% low and 37% (76 cases); Tauc gap 13% low and 23% (31 cases, and 1 with no value). Over amorphous materials of all sorts, they were 1% high and 2% for 50 bond lengths, and 1% high and 13% for 53 coordination numbers. No formation energy or thermal conductivity was compared.", "properties": {"density": {"bar": "met", "least_change_taken_as_resolved": "12%"}, "Young's modulus": {"bar": "missed, with an error in a change of 21% (23% among films), against a bar of 11% and 64% for predicting no change", "least_change_taken_as_resolved": "26%"}, "refractive index": {"bar": "missed, with an error in a change of 4.1% among films, against a bar of 3.5% and 19% for predicting no change", "least_change_taken_as_resolved": "7%"}, "dielectric constant κ": {"bar": "missed, with an error in a change of 37% (45% among films), against a bar of 15% and 90% for predicting no change", "least_change_taken_as_resolved": "57%"}, "Tauc gap": {"bar": "missed, with an error in a change of 23%, against a bar of 9% and 39% for predicting no change", "least_change_taken_as_resolved": "26%"}, "mean bond length": {"bar": "missed, with an error in a change of 2.7% among films, against a bar of 2% and 22% for predicting no change", "least_change_taken_as_resolved": "4%"}, "mean coordination number": {"bar": "missed, with an error in a change of 13% (15% among films), against a bar of 10% and 69% for predicting no change", "least_change_taken_as_resolved": "17%"}}}, "atoms_in_the_cell": {"Al": 16, "Mg": 12, "O": 60, "Si": 12}, "density_g_per_cm3": 3.011, "youngs_modulus_gpa": 124.485, "mean_coordination": 4.475, "mean_bond_length_angstrom": 1.834, "formation_energy_ev_per_atom": -3.098, "static_dielectric_constant": 7.648, "refractive_index": 1.639, "tauc_gap_ev": 5.779, "bulk_modulus_gpa": 91.792, "shear_modulus_gpa": 48.857, "electronic_dielectric_constant": 2.647, "hse06_gap_between_levels_at_gamma_ev": 5.612, "failures": [], "structure_from_the_learned_potential": {"cubic_cell_side_angstrom": 10.377, "positions_angstrom": {"Al": [[0.5, 6.005, 6.515], [1.553, 2.111, 3.705], [4.434, 5.604, 2.946], [4.777, 3.239, 1.724], [8.778, 2.809, 1.171], [5.357, 5.821, 10.193], [9.333, 8.001, 4.726], [3.887, 6.901, 7.445], [7.79, 0.831, 6.243], [9.217, 6.282, 1.815], [10.321, 9.459, 6.501], [0.119, 8.171, 0.029], [4.477, 3.987, 7.892], [0.739, 4.014, 1.126], [4.063, 3.297, 4.893], [5.029, 0.521, 5.517]], "Mg": [[6.767, 4.119, 5.971], [0.386, 1.107, 9.561], [2.118, 1.723, 7.016], [2.743, 9.127, 10.099], [3.991, 0.338, 2.535], [6.408, 0.65, 0.54], [7.114, 7.872, 3.151], [5.423, 9.881, 8.315], [10.051, 4.026, 4.269], [8.477, 6.081, 8.918], [6.692, 1.923, 3.37], [3.709, 8.162, 4.145]], "O": [[0.273, 2.078, 7.788], [8.103, 4.275, 4.307], [7.466, 6.094, 2.279], [9.937, 10.213, 2.533], [1.178, 9.187, 1.0], [1.553, 8.361, 3.47], [6.56, 3.624, 2.296], [6.532, 9.265, 1.753], [10.286, 1.87, 4.366], [6.288, 0.114, 6.665], [9.84, 9.743, 4.864], [1.47, 4.8, 10.071], [7.799, 0.661, 4.502], [3.622, 8.638, 8.342], [4.46, 4.373, 6.211], [7.5, 5.687, 6.943], [8.762, 3.854, 8.592], [2.277, 0.676, 9.544], [10.215, 7.712, 6.271], [6.112, 3.312, 8.107], [1.452, 9.96, 7.112], [10.286, 6.012, 8.246], [4.853, 0.829, 9.61], [5.507, 7.481, 6.905], [3.095, 8.024, 6.034], [1.165, 3.552, 2.807], [10.274, 4.257, 6.321], [9.171, 7.622, 3.077], [3.951, 3.794, 3.228], [0.002, 2.436, 0.497], [8.268, 2.493, 6.532], [7.465, 2.457, 10.347], [0.587, 5.991, 4.643], [2.971, 6.322, 3.625], [3.888, 9.244, 1.274], [9.787, 9.481, 9.415], [8.452, 1.737, 2.492], [5.408, 7.528, 0.027], [7.912, 7.904, 8.012], [5.352, 1.531, 1.999], [7.14, 10.02, 9.351], [5.069, 7.415, 2.744], [5.801, 5.357, 4.127], [4.532, 9.91, 4.204], [2.04, 0.559, 2.911], [4.425, 5.595, 8.68], [3.742, 0.314, 6.743], [2.181, 6.019, 7.515], [4.675, 5.069, 1.232], [8.88, 10.194, 7.259], [1.562, 7.463, 9.649], [6.939, 5.081, 9.829], [5.461, 2.175, 4.995], [9.351, 4.472, 1.503], [3.354, 2.7, 8.305], [7.608, 7.819, 5.242], [0.728, 6.202, 2.01], [9.194, 7.059, 0.224], [2.561, 2.368, 5.146], [3.513, 2.699, 0.568]], "Si": [[5.24, 8.366, 1.392], [2.934, 9.312, 6.995], [1.062, 9.657, 2.531], [7.253, 3.597, 9.204], [1.345, 5.975, 9.007], [9.24, 0.785, 3.678], [9.556, 3.165, 7.303], [7.067, 7.201, 6.677], [3.518, 1.734, 9.668], [7.056, 4.853, 3.219], [8.361, 9.367, 8.62], [1.412, 6.65, 3.386]]}}, "structure_relaxed_by_dft": {"cubic_cell_side_angstrom": 10.367, "positions_angstrom": {"Al": [[0.503, 5.998, 6.501], [1.55, 2.111, 3.701], [4.433, 5.595, 2.942], [4.773, 3.24, 1.72], [8.765, 2.808, 1.179], [5.356, 5.83, 10.182], [9.336, 7.994, 4.719], [3.882, 6.889, 7.434], [7.772, 0.836, 6.244], [9.206, 6.278, 1.802], [10.306, 9.453, 6.502], [0.124, 8.156, 0.02], [4.463, 3.984, 7.885], [0.735, 4.01, 1.127], [4.054, 3.296, 4.893], [5.023, 0.514, 5.523]], "Mg": [[6.758, 4.123, 5.957], [0.38, 1.103, 9.555], [2.109, 1.714, 7.007], [2.744, 9.119, 10.095], [3.991, 0.332, 2.549], [6.399, 0.659, 0.538], [7.115, 7.879, 3.15], [5.421, 9.855, 8.324], [10.047, 4.021, 4.272], [8.469, 6.069, 8.901], [6.679, 1.92, 3.369], [3.721, 8.139, 4.153]], "O": [[0.273, 2.073, 7.783], [8.104, 4.271, 4.301], [7.46, 6.1, 2.274], [9.923, 10.204, 2.53], [1.175, 9.167, 0.998], [1.551, 8.354, 3.465], [6.56, 3.619, 2.288], [6.529, 9.271, 1.757], [10.277, 1.873, 4.367], [6.277, 0.107, 6.674], [9.83, 9.741, 4.86], [1.468, 4.782, 10.057], [7.782, 0.653, 4.504], [3.622, 8.625, 8.337], [4.46, 4.371, 6.206], [7.496, 5.677, 6.932], [8.753, 3.855, 8.58], [2.268, 0.67, 9.546], [10.213, 7.707, 6.265], [6.093, 3.306, 8.111], [1.446, 9.952, 7.111], [10.276, 6.007, 8.229], [4.844, 0.814, 9.604], [5.494, 7.469, 6.884], [3.082, 8.012, 6.028], [1.158, 3.554, 2.808], [10.267, 4.254, 6.31], [9.176, 7.611, 3.071], [3.956, 3.789, 3.229], [10.365, 2.434, 0.504], [8.251, 2.497, 6.524], [7.46, 2.452, 10.339], [0.585, 5.988, 4.632], [2.971, 6.317, 3.609], [3.879, 9.235, 1.29], [9.788, 9.463, 9.394], [8.441, 1.735, 2.499], [5.406, 7.54, 0.018], [7.897, 7.899, 7.998], [5.34, 1.53, 2.002], [7.136, 10.014, 9.353], [5.075, 7.405, 2.742], [5.801, 5.354, 4.125], [4.535, 9.888, 4.21], [2.037, 0.561, 2.91], [4.42, 5.593, 8.674], [3.731, 0.317, 6.734], [2.185, 6.004, 7.496], [4.676, 5.074, 1.229], [8.864, 10.192, 7.252], [1.568, 7.448, 9.632], [6.932, 5.083, 9.821], [5.451, 2.166, 4.993], [9.335, 4.472, 1.497], [3.343, 2.689, 8.287], [7.61, 7.815, 5.237], [0.729, 6.195, 1.992], [9.183, 7.05, 0.209], [2.554, 2.368, 5.142], [3.525, 2.713, 0.553]], "Si": [[5.239, 8.365, 1.394], [2.927, 9.301, 6.992], [1.06, 9.648, 2.525], [7.244, 3.596, 9.199], [1.348, 5.959, 8.99], [9.231, 0.781, 3.685], [9.549, 3.163, 7.294], [7.06, 7.194, 6.666], [3.512, 1.728, 9.653], [7.057, 4.851, 3.211], [8.353, 9.361, 8.614], [1.41, 6.645, 3.372]]}}, "run_times": ["melt and quench on the learned potential PET-MAD-S 1.6 (with VASP's single points, to correct its pressure), 6 runs (97 to 102 atoms): 5,913 to 6,543 s each on 4 vCPUs (AMD EPYC).", "r²SCAN+rVV10 relaxation in VASP, 6 runs (97 to 102 atoms): 182 to 314 s each on 16 vCPUs (AMD EPYC, Intel Xeon).", "r²SCAN response to a field in VASP, 4 runs (99 to 102 atoms): 559 to 872 s each on 16 vCPUs (AMD EPYC, Intel Xeon).", "r²SCAN+rVV10 force constants in VASP, 4 runs (99 to 102 atoms): 455 to 655 s each on 16 vCPUs (AMD EPYC).", "r²SCAN+rVV10 elastic constants in VASP, 6 runs (97 to 102 atoms): 615 to 1,594 s each on 16 vCPUs (AMD EPYC, Intel Xeon).", "HSE06 levels in VASP, 4 runs (99 to 102 atoms): 90 to 162 s each on 16 vCPUs (AMD EPYC, Intel Xeon).", "r²SCAN optical spectrum in VASP, 4 runs (99 to 102 atoms): 296 to 565 s each on 16 vCPUs (AMD EPYC, Intel Xeon)."]}